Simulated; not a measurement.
{"formula": "YMnFeP2", "space_group": "I-4m2", "property": "relaxed structure and formation energy", "method": {"name": "r²SCAN", "program": "dft", "known_error": "On magnetic metals in our tests, it missed measured formation enthalpies by 0.08 eV per atom and volumes by 2% on average. Its competing phases and elements may have used any of our builds. Put on one zero, their energies agreed within 0.13 meV per atom in nine of ten, but about one magnetic run in fifty ended in another state."}, "notes": ["A learned potential took the relaxation's first steps, and DFT finished it. No distortion of lower symmetry was looked for, except any that an order of spins or orbitals brings, so the crystal may be unstable against one.", "The hull is built from a list of measured and predicted phases of these elements, in the same method. Most of those were relaxed by a learned potential and then loosely by DFT, which in a few left the potential's cell as it was.", "In our tests the cohesive energies of 22 transition metals missed by 0.4 eV per atom on average, and a compound carries its elements' errors in proportion.", "The states at the Fermi level are averaged over about 0.1 eV.", "Our list of phases has no other structure of this formula, so none was compared.", "r²SCAN puts the magnetic metals Cr, Fe and Co too low in energy beside many of their compounds, so one that has been made can seem unstable, most of all where that element is among its competing phases. In our tests, the formation energies of CoSb, Co₂P, Zr₂Co, HfCo₂, FeGe, FeSi and Cr₃Si lay about 0.1 to 0.2 eV per atom above measured ones, but those of Pt's alloys with Cr or Fe (CrPt₃, FePt, FePt₃ and Fe₃Pt) lay about as far below.", "r²SCAN can give a metal moments that are too large, or that the real one lacks, and can choose the wrong order."], "caution": "Some of these results are doubtful; see the notes after them.", "structure": {"cell": {"a": 3.857, "c": 9.993}, "sites": [["Y", "2a", 0, 0, 0], ["Mn", "2c", 0, 0.5, 0.25], ["Fe", "2d", 0, 0.5, 0.75], ["P", "4e", 0, 0, 0.3739]], "relaxed_in": "r²SCAN", "before_relaxation": {"source": "a calculated one from the Alexandria database", "space_group": "I-4m2", "cell": {"a": 3.87, "c": 9.47}, "sites": [["Y", "2a", 0, 0, 0], ["Mn", "2c", 0, 0.5, 0.25], ["Fe", "2d", 0, 0.5, 0.75], ["P", "4e", 0, 0, 0.3641]]}}, "values": {"formation_energy_eV_per_atom": -0.895, "energy_above_hull_meV_per_atom": 176, "cohesive_energy_eV_per_atom": 4.65, "band_gap_eV": 0.0, "states_at_fermi_level_per_eV_per_atom": 0.31, "unenhanced_sommerfeld_coefficient_mJ_per_K2_per_mol_of_atoms": 0.74, "density_g_per_cm3": 5.85, "volume_Å3_per_atom": 14.87, "magnetic_order": "antiferromagnetic", "kind_of_order_is_decided_in_this_method": true, "net_moment_μB_per_formula_unit": 0.0, "dimensions_of_bonding": 3, "is_polar": false, "nearest_neighbours_Å": {"Fe–P": 2.29, "Mn–P": 2.29, "Y–P": 3.0}, "neighbours": {"Y": "8 P at 3.00 Å, 4 Mn at 3.16 Å and 4 Fe at 3.16 Å [2 more P at 3.74 Å]", "Mn": "4 P at 2.29 Å, 4 Fe at 2.73 Å and 4 Y at 3.16 Å [MnP₄ tetrahedron, angles 107 to 115°]", "Fe": "4 P at 2.29 Å, 4 Mn at 2.73 Å and 4 Y at 3.16 Å [FeP₄ tetrahedron, angles 107 to 115°]", "P": "2 Mn at 2.29 Å, 2 Fe at 2.29 Å, 1 P at 2.52 Å and 4 Y at 3.00 Å"}, "shortest_distances_of_other_pairs_Å": {"Y–Y": 3.86, "Mn–Mn": 3.86, "Fe–Fe": 3.86}, "lowest_mixture_of_other_formulas": [{"formula": "MnFeP", "space_group": "P-62m", "share_of_atoms": 0.6, "formation_energy_eV_per_atom": -0.536, "structure_is_by_analogy": true}, {"formula": "YP", "space_group": "Fm-3m", "share_of_atoms": 0.4, "formation_energy_eV_per_atom": -1.872, "structure_is_from": "the Materials Project"}], "energy_above_that_mixture_meV_per_atom": 176}, "notes_on_the_results": {"notes": ["Through its 8 P, Y shares faces with 4 Y, edges with 4 Y, 4 Mn and 4 Fe, and corners with 8 Mn and 8 Fe. Through its 4 P, Mn shares edges with 4 Y and 4 Fe, and corners with 8 Y and 4 Mn (Mn–P–Mn 115°). Through its 4 P, Fe shares edges with 4 Y and 4 Mn, and corners with 8 Y and 4 Fe (Fe–P–Fe 115°).", "The formation energy is relative to hcp Y (ferromagnetic in r²SCAN, unlike the real metal; the moments lower that metal by about 40 meV per Y atom), antiferromagnetic δ-Mn (lower in r²SCAN than its usual form), ferromagnetic bcc Fe and black P (measured enthalpies usually start from red P or else from white P, which lies higher).", "In its magnetic order, a distortion strains the crystal by up to 1.2%, which is averaged out in the structure that is given."]}, "run_times": {"relaxation_and_ground_state": ["The learned potential PET-OMat, first guess at the structure, which DFT may not use (5 atoms): 8 s on 4 vCPUs (AMD EPYC).", "r²SCAN single point (5 atoms, 147 k-points, spin-polarised): 50 s on 4 vCPUs (AMD EPYC).", "r²SCAN relaxation, 3 runs (5 atoms, 512 k-points): from 13 s (6 steps) to 27 s (spin-polarised, 9 steps) on 4 vCPUs (AMD EPYC), summing to 67 s.", "r²SCAN relaxation, 6 runs (spin-polarised): from 13 s (5 atoms, 1,200 k-points, 5 steps) to 42 s (10 atoms, 256 k-points, 12 steps) on 16 vCPUs (AMD EPYC), summing to 2.3 min.", "r²SCAN single point, 24 runs: from 8 s (5 atoms, 512 k-points, light settings) to 40 s (10 atoms, 600 k-points, spin-polarised) on 4 vCPUs, summing to 7.0 min.", "r²SCAN single point, 4 runs (spin-polarised): from 16 s (10 atoms, 288 k-points, light settings) to 58 s (20 atoms, 128 k-points, light settings) on 16 vCPUs (AMD EPYC), summing to 2.1 min.", "r²SCAN single point with band energies (10 atoms, 600 k-points, bands at 252 k-points, spin-polarised): 40 s on 16 vCPUs (AMD EPYC).", "Together these used 2.0 vCPU-hours."]}}